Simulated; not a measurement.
{"formula": "Rb3DyY2Se6", "space_group": "C2/m", "property": "refractive index and optical absorption", "method": {"name": "r²SCAN+rVV10 by independent particles, moved to HSE06's gap, without excitons, local fields, phonons or spin–orbit coupling", "program": "our DFT code", "known_error": "We have no test with 4f electrons held in the core, and in our tests on 54 other crystals with direct gaps over 1.2 eV, it missed the refractive index measured below the gap by 3% on average."}, "notes": ["The 4f electrons of Dy are held in the core, so every transition from or to them is missing, and the real crystal can absorb light below these onsets.", "The onsets share the error of HSE06's gap. In our tests on six semiconductors with 4f electrons in the core, HSE06's gap was narrower than the measured one, mostly an edge of absorption, by 0.35 eV on average and by up to 0.6.", "Coordinates of k are in the reciprocal axes of the conventional cell.", "The remaining notes are on the crystal's structure and ground state.", "Dy is calculated as trivalent, with its 4f electrons held in the core, so their moment and levels are left out. Its PAW file is pslibrary's, regenerated with an added f projector that was set by agreement with VASP.", "The gap in r²SCAN+rVV10 is usually too narrow, but the 4f levels that are left out, above all Pr's and Tb's, can really lie inside a wide gap, and make the real one narrower still."], "structure": {"cell": {"a": 7.268, "b": 12.587, "c": 8.258, "beta": 107.06}, "sites": [["Rb", "2a", 0, 0, 0], ["Rb", "4g", 0, 0.3332, 0], ["Dy", "2d", 0, 0.5, 0.5], ["Y", "4h", 0, 0.1667, 0.5], ["Se", "4i", 0.2332, 0, 0.6976], ["Se", "8j", 0.2322, 0.3337, 0.6976]], "relaxed_in": "r²SCAN+rVV10", "starting_structure": "a calculated one from the Alexandria database"}, "values": {"refractive_index_at_long_wavelengths": 2.25, "electronic_permittivity": 5.07, "refractive_index_at_589_nm": 2.39, "refractive_index_at_589_nm_by_polarisation": {"perpendicular to the ab plane": 2.3, "along b": 2.43, "along a": 2.43}, "birefringence_at_long_wavelengths": 0.098, "birefringence_at_589_nm": 0.135, "abbe_number": 12, "onset_of_direct_absorption_at_1_per_μm_eV": 3.55, "onset_above_band_gap_eV": 0.8, "onset_of_direct_absorption_at_10_per_μm_eV": 3.62, "direct_absorption_at_589_nm_per_μm": 0, "efficiency_of_an_ideal_solar_cell_0.5_μm_thick_by_direct_absorption_percent": 0.8}, "ground_state": {"method": "r²SCAN+rVV10", "program": "our DFT code", "energy_above_hull_meV_per_atom": 0, "magnetic_order_without_4f_moments": "none"}, "notes_on_the_results": {"notes": ["Every transition is moved up by 0.52 eV, which makes the least direct gap 3.26 eV, as in HSE06. The band gap in HSE06 is 2.75 eV, and without phonons nothing is absorbed between the two.", "The transition across r²SCAN+rVV10's least direct gap, at a point near k = (0, 0.89, 0), is forbidden or nearly so: its Kane energy 2|p|²/m is under 0.01 eV. The first transition at that point whose mean Kane energy is 1 eV or more lies 0.39 eV higher.", "The polarisations' onsets lie close together: their spread, from where one reaches 1 per μm to where all do, is 0.01 eV.", "Up to 10 eV, the mean ε₂, smoothed by 0.1 eV, has peaks of 8.6 at 4.1 eV, 7.8 at 6.4 eV and 7.7 at 7.4 eV.", "Sunlight (AM1.5G) offers 3.5 mA/cm² above the band gap of 2.75 eV, of which a film 500 nm thick on a mirror, with no reflection at its front, absorbs 0.4 by direct transitions. With only the radiative loss of a perfect absorber with that gap, a film's efficiency would be 0.8%. With so indirect a gap a real film also absorbs with a phonon's help, as silicon does, and could be far more efficient."]}, "run_times": {"this_property": ["Our DFT code, HSE06 single point with band energies (12 atoms, 30 k-points, bands at 6 k-points): 4.1 min on 16 vCPUs (Intel Xeon).", "Our DFT code, r²SCAN+rVV10 single point with independent-particle optics (12 atoms, 48 k-points, 157 bands, k·p interpolation between the k-points): 2.4 min on 4 vCPUs (Intel Xeon).", "Our DFT code, r²SCAN+rVV10 single point with independent-particle optics (12 atoms, 48 k-points, 1 k-point for the optics, 42 empty bands): 42 s on 4 vCPUs (Intel Xeon).", "Together these used 78 vCPU-minutes."]}}